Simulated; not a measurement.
{"formula": "PuOBr2", "space_group": "Immm", "property": "band gap", "method": {"name": "HSE06, without phonons or spin–orbit coupling", "program": "dft", "known_error": "We have no test on such magnets, and in our tests on four magnetic dioxides of actinides HSE06 missed the measured gap by 0.3 eV on average."}, "notes": ["The least direct gap is taken within one spin.", "Spin–orbit coupling, which is left out, splits a partly filled f shell, and may change this gap markedly.", "Coordinates of k are in the reciprocal axes of the conventional cell.", "The remaining notes are on the crystal's structure and ground state.", "A partly filled 5f shell has several states in r²SCAN, and a calculation can end in one that is up to 0.1 eV per atom above the lowest, with another gap and another ranking of the magnetic orders.", "r²SCAN puts the filled 5f levels of plutonium too high and the empty ones too low, so the real gap may be much wider than r²SCAN's, as it was by 1.5 to 2 eV in our tests of three dioxides.", "r²SCAN+rVV10 can choose the wrong magnetic order, or give one to a crystal that really has none."], "caution": "The crystal's structure or ground state is in some doubt; see the notes after the results.", "structure": {"cell": {"a": 4.109, "b": 4.341, "c": 12.35}, "sites": [["Pu", "2a", 0, 0, 0], ["O", "2b", 0, 0.5, 0.5], ["Br", "4j", 0.5, 0, 0.3485]], "relaxed_in": "r²SCAN+rVV10", "starting_structure": "a calculated one from the Open Quantum Materials Database"}, "values": {"band_gap_eV": 2.15, "gap_type": "indirect", "valence_top_at": "zone-boundary point k = (0, 0.5, 0.5)", "conduction_bottom_at": "zone-boundary point k = (0.5, 0.5, 0)", "least_direct_gap_eV": 2.77, "least_direct_gap_at": "zone-boundary point k = (0.5, 0.5, 0)", "band_gap_with_spin_orbit_eV": null}, "ground_state": {"method": "r²SCAN+rVV10", "program": "dft", "energy_above_hull_meV_per_atom": 95, "band_gap_eV": 0.7, "band_gap_with_spin_orbit_eV": 0.55, "magnetic_order": "ferromagnetic", "kind_of_order_is_decided_in_this_method": false}, "notes_on_the_results": {"notes": ["Both edges belong to the majority spin.", "HSE06 with spin–orbit coupling isn't set up here for magnets. The change that the coupling makes in r²SCAN+rVV10 would leave a gap of 2.00 eV, but what it does to this partly filled shell there needn't hold in HSE06.", "The remaining notes are on the crystal's structure and ground state.", "The crystal's relaxation began in space group C2/m with 4 atoms in the primitive cell, and ended within 0.03 Å of the higher symmetry of space group Immm.", "The ground state's moments on plutonium are the spins alone, without the orbital moments that spin–orbit coupling brings. The real moments on plutonium, and their order, may be quite different, or they may vanish.", "The magnetic order is undecided, since the lowest states are too close to rank with confidence."]}, "run_times": {"this_property": ["HSE06 single point with band energies, 2 runs (4 atoms, 64 k-points, bands at 7 k-points, spin-polarised): 1.8 to 2.4 min each on 16 vCPUs (Intel Xeon).", "PBEsol+U single point, 2 runs (4 atoms, 32 k-points, spin-polarised): 8 s each on 4 vCPUs (Intel Xeon).", "PBEsol+U search for the lowest filling of the orbitals (4 atoms, 32 k-points, spin-polarised, light settings): 11 s on 4 vCPUs (Intel Xeon).", "Together these used 68 vCPU-minutes."]}}